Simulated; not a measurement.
{"formula": "LiAc2RhO6", "space_group": "C2/m", "property": "Bader charges", "method": {"name": "r²SCAN, with Bader's analysis of the density", "program": "our DFT code", "known_error": "In our tests on over 100 crystals, our DFT code's and VASP's mean charges of an element differed by 0.01 e in the median, and by about 0.3 e at most, in perchlorates, where our DFT code's match a calculation with all the electrons."}, "notes": ["A Bader charge is not an oxidation state: in a salt it's usually smaller, and in an alloy it also counts how the atoms share the space.", "Our own script averages the atoms' charges, and gives any maximum of the density on a bond between two like atoms of a non-metal or metalloid to those atoms.", "Electrons between the atoms, as in an electride, count as an atom's unless the density has a maximum there.", "The values leave out spin–orbit coupling.", "The remaining notes are on the crystal's structure and ground state.", "Without a U, r²SCAN can turn an insulating oxide or halide with moments into a metal.", "The magnetic orders were compared without spin–orbit coupling, which is strong on Rh, and can change which is lowest.", "r²SCAN can give a metal moments that are too large, or that the real one lacks, and can choose the wrong order."], "values": {"mean_charges_e": {"Li": 0.9, "Rh": 1.75, "Ac": 2.29, "O": -1.21}, "mean_basin_volumes_Å3": {"Li": 2.7, "Rh": 9.6, "Ac": 20.0, "O": 12.1}}, "structure": {"cell": {"a": 9.715, "b": 5.574, "c": 5.667, "beta": 125.56}, "sites": [["Li", "2a", 0, 0, 0], ["Rh", "2d", 0, 0.5, 0.5], ["Ac", "4i", 0.2504, 0, 0.7492], ["O", "4i", 0.2564, 0, 0.2051], ["O", "8j", 0.0266, 0.2553, 0.2839]], "relaxed_in": "r²SCAN", "starting_structure": "a calculated one from the Alexandria database"}, "ground_state": {"method": "r²SCAN", "program": "our DFT code", "energy_above_hull_meV_per_atom": 0, "magnetic_order": "ferromagnetic"}, "notes_on_the_results": {"notes": ["The remaining notes are on the crystal's structure and ground state.", "The crystal's relaxation began in space group P2_1/c with 20 atoms in the primitive cell, and ended within 0.03 Å of the higher symmetry of space group C2/m."]}, "run_times": {"this_property": ["Our DFT code, r²SCAN single point with Bader charges (20 atoms, 480 k-points, spin-polarised): 76 s on 16 vCPUs (AMD EPYC)."]}}